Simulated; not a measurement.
{"formula": "Ba2Ag3Se2S2", "space_group": "I4/mmm", "property": "relaxed structure and formation energy", "method": {"name": "r²SCAN+rVV10", "program": "dft"}, "notes": ["A learned potential took the relaxation's first steps, and DFT finished it. No distortion of lower symmetry was looked for, except any that an order of spins or orbitals brings, so the crystal may be unstable against one.", "The hull is built from a list of measured and predicted phases of these elements, in the same method. Most of those were relaxed by a learned potential and then loosely by DFT, which in a few left the potential's cell as it was.", "In our tests the cohesive energies of 22 transition metals missed by 0.4 eV per atom on average, and a compound carries its elements' errors in proportion.", "The states at the Fermi level are averaged over about 0.1 eV.", "A label such as Ag1 counts that element's sites, in the structure's order.", "The formation energy is relative to fcc Ag, bcc Ba, trigonal Se and orthorhombic S₈.", "Our list of phases has no other structure of this formula, so none was compared."], "structure": {"cell": {"a": 4.803, "c": 19.215}, "sites": [["Ag", "2a", 0, 0, 0], ["Ag", "4d", 0, 0.5, 0.25], ["Ba", "4e", 0, 0, 0.3923], ["Se", "4e", 0, 0, 0.1766], ["S", "4c", 0, 0.5, 0]], "relaxed_in": "r²SCAN+rVV10", "before_relaxation": {"source": "a calculated one from the Alexandria database", "space_group": "I4/mmm", "cell": {"a": 4.868, "c": 19.625}, "sites": [["Ag", "2a", 0, 0, 0], ["Ag", "4d", 0, 0.5, 0.25], ["Ba", "4e", 0, 0, 0.3938], ["Se", "4e", 0, 0, 0.1773], ["S", "4c", 0, 0.5, 0]]}}, "values": {"formation_energy_eV_per_atom": -1.127, "energy_above_hull_meV_per_atom": 35, "cohesive_energy_eV_per_atom": 3.96, "band_gap_eV": 0.0, "states_at_fermi_level_per_eV_per_atom": 0.11, "unenhanced_sommerfeld_coefficient_mJ_per_K2_per_mol_of_atoms": 0.26, "density_g_per_cm3": 6.15, "volume_Å3_per_atom": 24.62, "magnetic_order": "none", "dimensions_of_bonding": 3, "is_polar": false, "nearest_neighbours_Å": {"Ag–S": 2.4, "Ag–Se": 2.78, "Ba–S": 3.17}, "neighbours": {"Ag1": "4 S at 2.40 Å and 2 Se at 3.39 Å [AgS₄ square]", "Ag2": "4 Se at 2.78 Å and 4 Ag at 3.40 Å [AgSe₄ tetrahedron, angles 105 to 119°]", "Ba": "4 S at 3.17 Å, 4 Ag at 3.64 Å and 4 Se at 3.64 Å [1 more Se at 4.14 Å]", "Se": "5 Ag (4 at 2.78 and 1 at 3.39 Å) and 4 Ba at 3.64 Å", "S": "2 Ag at 2.40 Å (180° apart) and 4 Ba at 3.17 Å"}, "lowest_mixture_of_other_formulas": [{"formula": "BaAg2Se2", "space_group": "Pnma", "share_of_atoms": 0.486, "formation_energy_eV_per_atom": -1.047, "structure_is_by_analogy": true}, {"formula": "BaAg2S2", "space_group": "R-3", "share_of_atoms": 0.347, "formation_energy_eV_per_atom": -1.068, "structure_is_from": "our own calculations"}, {"formula": "BaSeS2", "space_group": "P-42_1m", "share_of_atoms": 0.111, "formation_energy_eV_per_atom": -1.312, "structure_is_from": "OQMD"}, {"formula": "BaS", "space_group": "Fm-3m", "share_of_atoms": 0.056, "formation_energy_eV_per_atom": -2.448, "structure_is_from": "the Materials Project"}], "energy_above_that_mixture_meV_per_atom": 35}, "notes_on_the_results": {"notes": ["Through its 2 Se and 4 S, Ag1 shares faces with 8 Ba, and corners with 12 Ag (Ag–S/Se–Ag 120 to 180°). Through its 4 Se, Ag2 shares edges with 4 Ag and 4 Ba, and corners with 8 Ag (Ag–Se–Ag 119 to 120°) and 8 Ba. Through its 4 Se and 4 S, Ba shares faces with 4 Ag and 5 Ba, edges with 4 Ag, and corners with 8 Ag and 8 Ba.", "The BaAg₂S₂ in the mixture lies 15 meV per atom below a measured form, which is in space group P-3m1 (COD 1509711).", "No lower state came from starting with parallel spins."], "on_the_method": {"known_error": "On compounds with a large volume per atom in our tests, it missed measured formation enthalpies by 0.06 eV per atom and volumes by 1.7% on average. Its competing phases and elements may have used any of our builds. Put on one zero, their energies agreed within 0.13 meV per atom in nine of ten, but about one magnetic run in fifty ended in another state."}}, "run_times": {"relaxation_and_ground_state": ["The learned potential PET-MAD, first guess at the structure, which DFT may not use (9 atoms): 9 s on 4 vCPUs (Intel Xeon).", "r²SCAN+rVV10 single point, 5 runs (9 atoms): from 6 s (144 k-points, light settings) to 30 s (144 k-points, spin-polarised, light settings) on 4 vCPUs (Intel Xeon), summing to 84 s.", "r²SCAN+rVV10 relaxation, 2 runs (9 atoms): 9 s (243 k-points, 6 steps) and 15 s (400 k-points, 5 steps) on 16 vCPUs (Intel Xeon).", "r²SCAN+rVV10 single point with band energies (9 atoms, 243 k-points, bands at 127 k-points): 19 s on 16 vCPUs (Intel Xeon).", "Together these used 18 vCPU-minutes."]}}